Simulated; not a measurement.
{"material": "amorphous SiO₂/largely crystalline HfO₂ with an oxide layer of 50% Na and 50% Zr", "family": "dipole layers between amorphous silica and largely crystalline hafnia", "design": {"dopant": "Zr", "codopant": "Na", "share": 50}, "added_cations_1e14_per_cm2": {"Na": 3.63, "Zr": 3.63}, "method": "Learned potentials made this structure. NEP89 quenched the two films, and PET-MAD relaxed them, and then, with every mass set to 25 u, melted the middle of the stack at 5000 K, held it at 3200 K for 4.5 ps, cooled it to 1400 K in 9 ps and then to 100 K, and relaxed it. r²SCAN at 500 eV (PAW, Γ point, dipole correction) then relaxed it for up to 12 steps, towards 0.12 eV/Å. Atoms tagged 0 stayed where the potentials put them, and those tagged 2 moved as one body. The undoped stacks' and crystalline oxides' values were calculated beforehand in the DFT code, with the same PAW files. A threshold shift is the vacuum step of a blank, which is the same stack with a layer of HfO₂, less this stack's.", "check_against_measurements": "This method missed its check: for six elements, differences between mean shifts were 0.32 V off, where 0.25 was allowed and predicting no change gives 0.44. That supports a large change's direction, and not its size. The other quantities are unchecked. No measured shift was compared for Na. No measured shift was compared for Zr.", "limits": "There is no silicon channel, gate metal or fixed charge, and the layer was put at the interface by hand. The potentials have no explicit long-range electrostatics. PET-MAD's energies favour large dipoles more than r²SCAN's do, so it probably exaggerates differences between layers. The slab's free faces can set its gap. The melt's height is fixed by an assumed volume for each oxide, which the added thickness mostly repeats.", "note": "This is one small glass. Its step scatters from glass to glass by 0.6 to 1.2 V, depending on the layer, so only the mean of many is a prediction. A state's shares are as the DFT code divides it among the atoms, and another division would give other shares.", "zero_of_the_shifts": "The blank only adds HfO₂ to HfO₂, which should shift nothing, yet its vacuum step lies 0.26 ± 0.05 V from that of the stack with no layer, for an unknown cause. So the zero of these shifts is unsure by about that much, and those from the blank were mostly more negative than the measured ones.", "threshold_shift_of_all_cells_V": {"mean": -0.966, "standard_error": 0.083, "cells": 127, "mean_from_the_stack_with_no_layer": -0.701}, "r2SCAN": {"vacuum_step_hafnia_less_silica_eV": 0.723, "slab_gap_eV": 3.513, "highest_filled_state_shares": {"O": 0.95, "Si": 0.0, "Hf": 0.05, "Zr": 0.0, "Na": 0.0}, "lowest_empty_state_shares": {"O": 0.66, "Si": 0.22, "Hf": 0.0, "Zr": 0.04, "Na": 0.08}, "threshold_shift_V": -1.952, "largest_force_left_eV_per_angstrom": 0.114, "dopants": {"Na": {"effective_coordination_number": 4.22, "oxygen_bond_angstrom": 2.428, "share_of_its_oxygens_on_Si": 0.41, "share_of_its_oxygens_on_Hf": 0.59}, "Zr": {"effective_coordination_number": 4.79, "oxygen_bond_angstrom": 2.068, "share_of_its_oxygens_on_Si": 0.17, "share_of_its_oxygens_on_Hf": 0.72}}, "Si_O_Si_bridges": 47, "oxygens_on_one_Si": 3, "O_O_bonds": 0}, "structure_from_the_learned_potentials": {"cell_angstrom": [10.5, 10.5, 29.0], "elements": "O Si O O Si Si O O O O O Si O Si O Si O O Si O O O O Si Si O Si O Si O Si O O O Si Si O O Si O O O Si O Si O Si Si Si O O O Si Si O O O Si O O O O O O O Si O O O O O O O O O Hf Hf O O O O O O O O Hf O O O O O O O Hf O O O O O O Hf Hf O O O O Hf O Hf Hf O O O Hf Hf O O O O Hf O O O Hf O Hf O O O Hf Hf Hf O Hf O Hf O Hf Hf Hf Hf O O Hf O O Zr O O O O O Na O Na Zr Na Zr Na Zr O O", "tags": "100000110010011000101101101111001010101110010001001100001110001000001010212211122222122112221212211112211111122111121221112122222222221111221111111111111111111111", "positions_angstrom": [[8.34, 9.443, 9.871], [5.124, 1.172, 6.478], [5.323, 3.706, 8.816], [8.865, 1.651, 6.181], [7.66, 2.62, 6.7], [10.136, 1.412, 7.151], [7.391, 0.981, 12.455], [4.176, 0.465, 10.598], [8.237, 4.099, 6.447], [4.528, 6.225, 8.822], [0.352, 7.876, 12.694], [8.641, 9.618, 8.308], [7.549, 8.554, 5.456], [3.423, 1.747, 13.404], [3.44, 3.226, 12.696], [0.167, 6.698, 8.842], [8.772, 8.165, 7.606], [3.753, 8.69, 9.283], [3.132, 10.153, 9.698], [9.89, 0.076, 8.029], [9.765, 4.058, 10.307], [4.836, 1.027, 12.978], [0.75, 8.021, 8.046], [9.679, 7.189, 11.86], [1.161, 0.734, 11.443], [2.434, 0.303, 8.341], [7.245, 8.675, 10.798], [8.17, 7.838, 11.831], [2.753, 4.482, 11.877], [3.284, 4.446, 10.297], [5.025, 7.752, 8.866], [9.002, 6.321, 5.637], [6.153, 1.913, 10.556], [10.246, 2.674, 8.179], [8.816, 1.459, 12.001], [6.013, 2.256, 9.013], [10.203, 0.437, 12.223], [3.163, 4.462, 7.418], [10.114, 2.567, 9.77], [2.925, 5.842, 12.718], [6.135, 9.624, 11.428], [3.552, 1.296, 6.097], [1.809, 5.321, 7.116], [2.089, 0.916, 12.783], [9.44, 5.14, 6.666], [1.423, 5.681, 8.669], [2.34, 0.419, 6.732], [10.033, 4.224, 11.926], [8.935, 7.883, 5.997], [7.305, 10.165, 7.583], [1.761, 9.978, 10.635], [9.328, 2.925, 12.641], [4.047, 4.688, 8.81], [1.264, 8.144, 6.496], [5.156, 1.198, 8.116], [0.493, 4.634, 6.396], [6.356, 7.644, 9.856], [5.687, 0.702, 11.598], [8.95, 1.632, 10.373], [9.471, 5.82, 8.143], [0.996, 1.225, 6.326], [10.416, 8.448, 5.593], [9.337, 5.628, 12.274], [2.024, 6.709, 6.25], [6.22, 2.295, 5.988], [6.49, 9.203, 6.535], [7.465, 2.416, 8.304], [5.609, 8.139, 7.39], [10.148, 7.078, 10.287], [2.268, 9.375, 6.209], [0.991, 2.013, 10.465], [5.518, 10.246, 5.8], [4.509, 5.079, 23.494], [3.083, 4.988, 19.282], [6.993, 10.328, 21.726], [8.468, 3.328, 23.113], [9.819, 6.947, 19.305], [5.621, 8.579, 19.897], [7.56, 5.363, 16.127], [1.744, 3.325, 21.728], [4.511, 8.577, 23.491], [6.99, 3.329, 21.731], [9.716, 3.336, 21.526], [4.512, 1.578, 23.491], [9.463, 9.259, 14.656], [5.878, 5.079, 22.021], [4.469, 10.33, 21.534], [5.619, 5.037, 19.809], [8.119, 1.423, 16.363], [1.744, 6.824, 21.73], [2.069, 1.573, 23.541], [9.763, 1.58, 23.48], [8.114, 10.258, 18.162], [0.63, 5.075, 22.013], [10.283, 5.736, 17.52], [7.323, 8.579, 23.542], [2.068, 5.072, 23.543], [0.406, 1.561, 19.984], [1.943, 8.408, 14.834], [5.63, 1.628, 19.842], [9.224, 10.233, 16.403], [0.633, 8.574, 22.01], [4.465, 6.83, 21.535], [5.455, 6.861, 17.878], [8.511, 8.547, 19.784], [0.501, 3.072, 17.69], [7.077, 1.652, 18.171], [0.309, 0.124, 17.879], [7.004, 8.494, 18.378], [0.634, 1.574, 22.01], [7.324, 1.577, 23.541], [3.104, 1.542, 19.134], [2.997, 3.299, 17.363], [9.597, 10.383, 19.539], [4.225, 3.268, 19.237], [2.069, 8.576, 23.541], [2.912, 10.242, 17.335], [6.992, 6.828, 21.731], [1.746, 10.325, 21.725], [1.703, 4.97, 17.623], [8.447, 1.61, 19.658], [2.358, 6.942, 17.951], [9.762, 5.08, 23.487], [9.834, 3.193, 19.393], [9.764, 8.576, 23.482], [8.469, 6.826, 23.114], [4.464, 3.333, 21.536], [9.716, 6.829, 21.525], [7.322, 5.078, 23.544], [3.214, 3.324, 23.12], [8.47, 10.326, 23.111], [5.881, 1.577, 22.019], [9.719, 10.328, 21.525], [3.216, 10.324, 23.117], [0.546, 8.612, 19.836], [6.704, 5.077, 17.945], [3.158, 8.727, 19.484], [4.101, 6.836, 19.358], [3.216, 6.824, 23.12], [5.882, 8.578, 22.019], [4.312, 10.411, 19.319], [8.126, 3.653, 18.35], [0.206, 5.075, 19.881], [1.652, 8.816, 18.055], [3.284, 1.73, 14.999], [10.23, 6.199, 14.76], [1.607, 6.528, 14.236], [5.636, 3.26, 17.704], [1.123, 4.235, 12.117], [7.771, 8.47, 16.439], [5.693, 10.395, 17.859], [10.213, 8.211, 17.415], [4.703, 10.428, 15.786], [2.235, 5.343, 15.703], [4.061, 3.894, 15.493], [9.014, 6.787, 16.215], [7.703, 5.432, 9.675], [0.693, 9.743, 14.042], [8.963, 3.458, 15.863], [1.92, 1.562, 17.124], [8.013, 6.579, 18.462], [0.598, 0.637, 15.489]]}, "structure_after_r2SCAN": {"cell_angstrom": [10.5, 10.5, 29.0], "elements": "O Si O O Si Si O O O O O Si O Si O Si O O Si O O O O Si Si O Si O Si O Si O O O Si Si O O Si O O O Si O Si O Si Si Si O O O Si Si O O O Si O O O O O O O Si O O O O O O O O O Hf Hf O O O O O O O O Hf O O O O O O O Hf O O O O O O Hf Hf O O O O Hf O Hf Hf O O O Hf Hf O O O O Hf O O O Hf O Hf O O O Hf Hf Hf O Hf O Hf O Hf Hf Hf Hf O O Hf O O Zr O O O O O Na O Na Zr Na Zr Na Zr O O", "tags": "100000110010011000101101101111001010101110010001001100001110001000001010212211122222122112221212211112211111122111121221112122222222221111221111111111111111111111", "positions_angstrom": [[8.331, 9.471, 9.869], [5.124, 1.172, 6.478], [5.323, 3.706, 8.816], [8.865, 1.651, 6.181], [7.66, 2.62, 6.7], [10.136, 1.412, 7.151], [7.418, 1.006, 12.427], [4.184, 0.46, 10.593], [8.237, 4.099, 6.447], [4.528, 6.225, 8.822], [0.462, 7.87, 12.537], [8.641, 9.618, 8.308], [7.549, 8.554, 5.456], [3.425, 1.767, 13.356], [3.45, 3.217, 12.61], [0.167, 6.698, 8.842], [8.772, 8.165, 7.606], [3.753, 8.69, 9.283], [3.134, 10.152, 9.703], [9.89, 0.076, 8.029], [9.838, 4.092, 10.295], [4.853, 1.041, 12.977], [0.75, 8.021, 8.046], [9.699, 7.208, 11.847], [1.171, 0.748, 11.412], [2.434, 0.303, 8.341], [7.249, 8.697, 10.809], [8.191, 7.873, 11.834], [2.787, 4.498, 11.829], [3.254, 4.411, 10.241], [5.025, 7.752, 8.866], [9.002, 6.321, 5.637], [6.15, 1.915, 10.551], [10.246, 2.674, 8.179], [8.849, 1.483, 11.98], [6.013, 2.256, 9.013], [10.213, 0.452, 12.166], [3.163, 4.462, 7.418], [10.145, 2.596, 9.771], [3.078, 5.869, 12.589], [6.145, 9.637, 11.458], [3.552, 1.296, 6.097], [1.809, 5.321, 7.116], [2.134, 0.917, 12.715], [9.44, 5.14, 6.666], [1.423, 5.681, 8.669], [2.34, 0.419, 6.732], [10.063, 4.26, 11.924], [8.935, 7.883, 5.997], [7.305, 10.165, 7.583], [1.751, 9.979, 10.608], [9.367, 2.947, 12.608], [4.047, 4.688, 8.81], [1.264, 8.144, 6.496], [5.156, 1.198, 8.116], [0.493, 4.634, 6.396], [6.354, 7.68, 9.858], [5.717, 0.715, 11.614], [8.963, 1.675, 10.351], [9.471, 5.82, 8.143], [0.996, 1.225, 6.326], [10.416, 8.448, 5.593], [9.279, 5.643, 12.178], [2.024, 6.709, 6.25], [6.22, 2.295, 5.988], [6.49, 9.203, 6.535], [7.465, 2.416, 8.304], [5.609, 8.139, 7.39], [10.077, 7.097, 10.242], [2.268, 9.375, 6.209], [1.027, 2.038, 10.445], [5.518, 10.246, 5.8], [4.654, 5.136, 23.188], [3.203, 5.051, 19.097], [7.138, 10.385, 21.42], [8.613, 3.386, 22.807], [9.917, 7.011, 19.003], [5.722, 8.644, 19.598], [7.661, 5.463, 15.823], [1.888, 3.382, 21.421], [4.656, 8.634, 23.184], [7.135, 3.386, 21.424], [9.861, 3.394, 21.22], [4.656, 1.635, 23.184], [9.596, 9.036, 14.525], [6.023, 5.136, 21.714], [4.614, 10.387, 21.227], [5.756, 5.078, 19.503], [8.216, 1.467, 16.064], [1.888, 6.882, 21.423], [2.214, 1.63, 23.234], [9.908, 1.638, 23.173], [8.207, 10.317, 17.901], [0.775, 5.133, 21.706], [10.358, 5.777, 17.203], [7.468, 8.637, 23.235], [2.213, 5.13, 23.236], [0.53, 1.623, 19.66], [2.056, 8.369, 14.791], [5.757, 1.695, 19.533], [9.273, 10.259, 16.148], [0.778, 8.631, 21.704], [4.61, 6.888, 21.229], [5.542, 6.909, 17.59], [8.621, 8.594, 19.496], [0.564, 3.11, 17.393], [7.174, 1.71, 17.878], [0.413, 0.147, 17.59], [7.105, 8.535, 18.106], [0.778, 1.632, 21.703], [7.469, 1.634, 23.234], [3.22, 1.568, 18.87], [3.071, 3.362, 17.23], [9.714, 10.427, 19.248], [4.357, 3.333, 18.988], [2.214, 8.634, 23.235], [3.014, 10.271, 17.064], [7.137, 6.885, 21.425], [1.891, 10.383, 21.418], [1.764, 4.996, 17.503], [8.557, 1.662, 19.362], [2.442, 6.961, 17.706], [9.907, 5.138, 23.18], [9.914, 3.232, 19.115], [9.908, 8.634, 23.175], [8.614, 6.884, 22.808], [4.608, 3.391, 21.229], [9.861, 6.886, 21.219], [7.466, 5.135, 23.238], [3.359, 3.381, 22.813], [8.614, 10.384, 22.805], [6.026, 1.635, 21.713], [9.864, 10.386, 21.219], [3.361, 10.382, 22.811], [0.664, 8.665, 19.536], [6.808, 5.142, 17.633], [3.259, 8.771, 19.188], [4.204, 6.888, 19.089], [3.36, 6.881, 22.813], [6.026, 8.636, 21.712], [4.431, 10.443, 19.036], [8.22, 3.708, 18.049], [0.385, 5.115, 19.53], [1.762, 8.839, 17.755], [3.274, 1.777, 14.942], [10.36, 6.138, 14.502], [1.754, 6.478, 14.144], [5.722, 3.334, 17.379], [1.151, 4.33, 12.13], [7.812, 8.539, 16.173], [5.791, 10.452, 17.56], [10.28, 8.244, 17.169], [4.76, 10.351, 15.545], [2.365, 5.297, 15.547], [4.266, 3.889, 15.453], [9.111, 6.871, 15.915], [7.889, 5.601, 9.957], [0.796, 9.642, 13.924], [9.228, 3.583, 15.823], [2.042, 1.61, 16.97], [8.112, 6.632, 18.167], [0.591, 0.61, 15.21]]}, "run_times": ["melt and quench of 2 cells with the learned potential PET-MAD, 64 runs (162 atoms): 2,088 to 6,656 s each on 4 vCPUs (AMD EPYC, Intel Xeon).", "r²SCAN relaxation, 127 runs (162 atoms): 109 to 982 s each on 16 vCPUs (AMD EPYC, Intel Xeon).", "HSE06 single point, 4 runs (162 atoms): 477 to 1,001 s each on 16 vCPUs (AMD EPYC, Intel Xeon)."]}